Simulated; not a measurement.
{"formula": "Ca3NCl3", "space_group": "P2_1/m", "property": "refractive index and optical absorption", "method": {"name": "r²SCAN by independent particles, moved to HSE06's gap, without excitons, local fields, phonons or spin–orbit coupling", "program": "dft", "known_error": "In our tests on 54 crystals with direct gaps over 1.2 eV, it missed the refractive index measured below the gap by 3% on average, while Abbe numbers were about a quarter too high, and absorption near the edge was often only half the measured."}, "notes": ["The onsets share the error of HSE06's gap. In our tests on 150 semiconductors to which it gave 1 to 4 eV, HSE06 missed the measured gap by 0.3 eV on average, and was up to about 1 eV too narrow in ionic ones.", "The remaining notes are on the crystal's structure and ground state.", "The gap in r²SCAN is typically 20 to 30% too narrow, by our tests."], "values": {"refractive_index_at_long_wavelengths": 1.87, "electronic_permittivity": 3.49, "refractive_index_at_589_nm": 1.92, "refractive_index_at_589_nm_by_polarisation": {"nearly perpendicular to the bc plane": 1.91, "at 6° from c": 1.92, "along b": 1.93}, "birefringence_at_long_wavelengths": 0.011, "birefringence_at_589_nm": 0.015, "abbe_number": 22, "onset_of_direct_absorption_at_1_per_μm_eV": 3.8, "onset_above_band_gap_eV": 0.04, "onset_of_direct_absorption_at_10_per_μm_eV": 4.11, "direct_absorption_at_589_nm_per_μm": 0, "efficiency_of_an_ideal_solar_cell_0.5_μm_thick_by_direct_absorption_percent": 0.3}, "structure": {"cell": {"a": 7.759, "b": 3.774, "c": 10.71, "beta": 93.7}, "sites": [["Ca", "2e", 0.0866, 0.25, 0.3935], ["Ca", "2e", 0.1353, 0.25, 0.8535], ["Ca", "2e", 0.6659, 0.25, 0.3698], ["N", "2e", 0.1272, 0.25, 0.6261], ["Cl", "2e", 0.1164, 0.25, 0.1274], ["Cl", "2e", 0.6201, 0.25, 0.1197], ["Cl", "2e", 0.6252, 0.25, 0.6243]], "relaxed_in": "r²SCAN", "starting_structure": "a calculated one from the Alexandria database"}, "ground_state": {"method": "r²SCAN", "program": "dft", "energy_above_hull_meV_per_atom": 20, "magnetic_order": "none"}, "notes_on_the_results": {"notes": ["Every transition is moved up by 0.78 eV, which makes the least direct gap 3.76 eV, as in HSE06. That is also its band gap.", "The transition across r²SCAN's least direct gap, at Γ, is weak: its Kane energy 2|p|²/m is 0.45 eV, as a mean over polarisations. That is summed over the 2 transitions within about 0.03 eV of the lowest. The first transition at that point whose mean Kane energy is 1 eV or more lies 1.06 eV higher.", "Some polarisation reaches 1 per μm at 3.77 eV, and at 3.98 eV all of them do, a spread of 0.21 eV. The first polarisation lies along b and the last at 10° from a, 90° apart.", "Up to 11 eV, the mean ε₂, smoothed by 0.1 eV, has peaks of 2.0 at 5.1 eV and 4.2 at 10.5 eV."]}, "run_times": {"this_property": ["HSE06 single point with band energies (14 atoms, 30 k-points, bands at 9 k-points): 31 s on 16 vCPUs (Intel Xeon).", "r²SCAN single point with independent-particle optics (14 atoms, 60 k-points, 30-point k-mesh for the optics, 145 bands, k·p interpolation between the k-points): 85 s on 4 vCPUs (Intel Xeon).", "r²SCAN single point with independent-particle optics (14 atoms, 60 k-points, 1 k-point for the optics, 57 empty bands): 43 s on 4 vCPUs (Intel Xeon).", "Together these used 17 vCPU-minutes."]}}